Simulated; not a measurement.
{"formula": "BaHfF6", "space_group": "Cmme", "property": "infrared spectrum", "method": {"name": "r²SCAN, from the harmonic vibrations at Γ and the Born charges", "program": "dft", "known_error": "In our tests of r²SCAN on 200 measured infrared and Raman lines of 41 crystals, half of the frequencies were within 1.6% and nine in ten within 7%, soft ones worst, but no intensity was compared with a measurement."}, "notes": ["By symmetry, the optical modes are 6Ag + 5B1g + 6B2g + 7B3g, seen in Raman spectra alone; 6B1u + 6B2u + 5B3u, seen in infrared spectra alone; and 4Au, seen in neither.", "Only a few kinds of bond are examined in naming a mode's motion, so it may also stretch others.", "The lines are at their harmonic, transverse frequencies, and a negative one is imaginary. Stability away from Γ wasn't calculated. Intensities are areas, averaged over directions and for a mole of the formula as it's written. A relative one has the largest as 100, and is null where symmetry forbids the line. Brackets give the direction of the field that is absorbed. Only the main shares of the kinetic energy are given.", "The values leave out spin–orbit coupling.", "The remaining notes are on the crystal's structure and ground state.", "The gap of a halide in r²SCAN is typically 25 to 35% too narrow, by our tests.", "With spin–orbit coupling a gap in r²SCAN is usually too narrow, so it needn't be nearer the real one than the gap without."], "caution": "Some of these results are doubtful; see the notes after them.", "values": {"infrared_active_lines": 17, "strongest_line_cm-1": 444, "its_intensity_km_per_mol": 483, "total_intensity_km_per_mol": 2294, "highest_polar_longitudinal_frequency_cm-1": 557, "lines": [{"frequency_cm-1": -8, "symmetry": "B3g", "relative_intensity": null, "raman_active": true, "kinetic_energy": "F 95%"}, {"frequency_cm-1": 63, "symmetry": "B1g", "relative_intensity": null, "raman_active": true, "kinetic_energy": "F 92%"}, {"frequency_cm-1": 82, "symmetry": "B3u (∥ a)", "relative_intensity": 7, "raman_active": false, "kinetic_energy": "Ba 64%, Hf 24%"}, {"frequency_cm-1": 91, "symmetry": "Ag", "relative_intensity": null, "raman_active": true, "kinetic_energy": "Ba 95%"}, {"frequency_cm-1": 94, "symmetry": "B3g", "relative_intensity": null, "raman_active": true, "kinetic_energy": "Ba 86%"}, {"frequency_cm-1": 100, "symmetry": "B2g", "relative_intensity": null, "raman_active": true, "kinetic_energy": "Ba 51%, Hf 42%"}, {"frequency_cm-1": 102, "symmetry": "B1u (∥ c)", "relative_intensity": 13, "raman_active": false, "kinetic_energy": "F 48%, Ba 43%"}, {"frequency_cm-1": 117, "symmetry": "B3u (∥ a)", "relative_intensity": 5, "raman_active": false, "kinetic_energy": "F 90%"}, {"frequency_cm-1": 120, "symmetry": "B2u (∥ b)", "relative_intensity": 22, "raman_active": false, "kinetic_energy": "F 48%, Ba 45%"}, {"frequency_cm-1": 122, "symmetry": "B1g", "relative_intensity": null, "raman_active": true, "kinetic_energy": "Hf 75%, F 25%"}, {"frequency_cm-1": 128, "symmetry": "Ag", "relative_intensity": null, "raman_active": true, "kinetic_energy": "F 95%"}, {"frequency_cm-1": 145, "symmetry": "B1u (∥ c)", "relative_intensity": 16, "raman_active": false, "kinetic_energy": "F 88%"}, {"frequency_cm-1": 146, "symmetry": "B2g", "relative_intensity": null, "raman_active": true, "kinetic_energy": "F 40%, Ba 33%, Hf 27%"}, {"frequency_cm-1": 152, "symmetry": "B2u (∥ b)", "relative_intensity": 10, "raman_active": false, "kinetic_energy": "F 90%"}, {"frequency_cm-1": 162, "symmetry": "B3u (∥ a)", "relative_intensity": 98, "raman_active": false, "kinetic_energy": "F 74%, Hf 24%"}, {"frequency_cm-1": 168, "symmetry": "B2g", "relative_intensity": null, "raman_active": true, "kinetic_energy": "F 84%"}, {"frequency_cm-1": 181, "symmetry": "B1g", "relative_intensity": null, "raman_active": true, "kinetic_energy": "F 98%"}, {"frequency_cm-1": 182, "symmetry": "B3g", "relative_intensity": null, "raman_active": true, "kinetic_energy": "Hf 63%, F 32%"}, {"frequency_cm-1": 201, "symmetry": "B1u (∥ c)", "relative_intensity": 0, "raman_active": false, "kinetic_energy": "F 67%, Hf 21%"}, {"frequency_cm-1": 203, "symmetry": "B3g", "relative_intensity": null, "raman_active": true, "kinetic_energy": "F 92%"}, {"frequency_cm-1": 206, "symmetry": "Au", "relative_intensity": null, "raman_active": false, "kinetic_energy": "F 100%"}, {"frequency_cm-1": 210, "symmetry": "B2g", "relative_intensity": null, "raman_active": true, "kinetic_energy": "F 84%"}, {"frequency_cm-1": 212, "symmetry": "B2u (∥ b)", "relative_intensity": 0, "raman_active": false, "kinetic_energy": "F 61%, Hf 26%"}, {"frequency_cm-1": 226, "symmetry": "Au", "relative_intensity": null, "raman_active": false, "kinetic_energy": "F 100%"}, {"frequency_cm-1": 248, "symmetry": "Ag", "relative_intensity": null, "raman_active": true, "kinetic_energy": "F 100%"}, {"frequency_cm-1": 282, "symmetry": "B3g", "relative_intensity": null, "raman_active": true, "kinetic_energy": "F 80%, Hf 19%"}, {"frequency_cm-1": 284, "symmetry": "Ag", "relative_intensity": null, "raman_active": true, "kinetic_energy": "F 100%"}, {"frequency_cm-1": 284, "symmetry": "B1u (∥ c)", "relative_intensity": 17, "raman_active": false, "kinetic_energy": "F 85%"}, {"frequency_cm-1": 299, "symmetry": "B2u (∥ b)", "relative_intensity": 9, "raman_active": false, "kinetic_energy": "F 94%"}, {"frequency_cm-1": 327, "symmetry": "B2u (∥ b)", "relative_intensity": 30, "raman_active": false, "kinetic_energy": "F 92%"}, {"frequency_cm-1": 352, "symmetry": "Au", "relative_intensity": null, "raman_active": false, "kinetic_energy": "F 100%", "motion": "stretches Hf–F"}, {"frequency_cm-1": 359, "symmetry": "B1g", "relative_intensity": null, "raman_active": true, "kinetic_energy": "F 92%", "motion": "stretches Hf–F"}, {"frequency_cm-1": 359, "symmetry": "B1u (∥ c)", "relative_intensity": 29, "raman_active": false, "kinetic_energy": "F 95%"}, {"frequency_cm-1": 386, "symmetry": "B2g", "relative_intensity": null, "raman_active": true, "kinetic_energy": "F 97%", "motion": "stretches Hf–F"}, {"frequency_cm-1": 386, "symmetry": "B3u (∥ a)", "relative_intensity": 30, "raman_active": false, "kinetic_energy": "F 98%", "motion": "stretches Hf–F"}, {"frequency_cm-1": 425, "symmetry": "B1g", "relative_intensity": null, "raman_active": true, "kinetic_energy": "F 93%", "motion": "stretches Hf–F"}, {"frequency_cm-1": 442, "symmetry": "B3g", "relative_intensity": null, "raman_active": true, "kinetic_energy": "F 97%", "motion": "stretches Hf–F"}, {"frequency_cm-1": 444, "symmetry": "B2u (∥ b)", "relative_intensity": 100, "raman_active": false, "kinetic_energy": "F 87%", "motion": "stretches Hf–F"}, {"frequency_cm-1": 454, "symmetry": "B1u (∥ c)", "relative_intensity": 82, "raman_active": false, "kinetic_energy": "F 91%", "motion": "stretches Hf–F"}, {"frequency_cm-1": 462, "symmetry": "B2g", "relative_intensity": null, "raman_active": true, "kinetic_energy": "F 89%", "motion": "stretches Hf–F"}, {"frequency_cm-1": 465, "symmetry": "B3u (∥ a)", "relative_intensity": 5, "raman_active": false, "kinetic_energy": "F 99%", "motion": "stretches Hf–F"}, {"frequency_cm-1": 497, "symmetry": "B3g", "relative_intensity": null, "raman_active": true, "kinetic_energy": "F 99%", "motion": "stretches Hf–F"}, {"frequency_cm-1": 500, "symmetry": "Ag", "relative_intensity": null, "raman_active": true, "kinetic_energy": "F 100%", "motion": "stretches Hf–F"}, {"frequency_cm-1": 563, "symmetry": "Au", "relative_intensity": null, "raman_active": false, "kinetic_energy": "F 100%", "motion": "stretches Hf–F"}, {"frequency_cm-1": 565, "symmetry": "Ag", "relative_intensity": null, "raman_active": true, "kinetic_energy": "F 100%", "motion": "stretches Hf–F"}]}, "structure": {"cell": {"a": 7.578, "b": 11.487, "c": 5.459}, "sites": [["Ba", "4g", 0, 0.25, 0.4375], ["Hf", "4a", 0.25, 0, 0], ["F", "8m", 0, 0.0656, 0.1571], ["F", "16o", 0.1922, 0.1259, 0.7525]], "relaxed_in": "r²SCAN", "starting_structure": "a calculated one from the Materials Project"}, "ground_state": {"method": "r²SCAN", "program": "dft", "energy_above_hull_meV_per_atom": 9, "magnetic_order": "none"}, "notes_on_the_results": {"notes": ["The second strongest line, at 162 cm⁻¹, is 98% as strong as the strongest, so a small error could make them change places.", "The Born charges, as means over directions and each element's atoms, are 2.81 for Ba, 4.66 for Hf and −1.24 for F. A line's dipole needn't follow from the mean Born charges, since their principal values run from −2.16 to −0.59 for F.", "The lowest vibration at Γ, at 8i cm⁻¹, is too near zero to tell whether the crystal would distort.", "The remaining notes are on the crystal's structure and ground state.", "The crystal lies 9 meV per atom above another structure of this formula, one built by analogy with a form of BaZrF₆, in space group P2_1/c."]}, "run_times": {"this_property": ["r²SCAN DFPT Γ-point phonons, permittivity and Born charges with their ground state (16 atoms, 48 k-points, further k-points of its own for the field's response): 31 s on 16 vCPUs (AMD EPYC)."]}}